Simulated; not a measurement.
{"formula": "YSiO2N", "space_group": "C2/c", "property": "point defect", "of": {"defect": "Zr on Y's site", "site": ["Y", "4e", 0, 0.0084, 0.25]}, "method": {"name": "r²SCAN supercell at one k-point, searched from several starting structures in PBEsol, corrected for its size, and set against HSE06's band edges", "program": "VASP 6.6.1, with our DFT code for the band edges and the permittivity, and pydefect 0.10.1 for the correction"}, "notes": ["Where Zr has a partly filled d or f shell, its levels are less sure, since r²SCAN misplaces such a shell.", "The remaining notes are on the crystal's structure and ground state.", "The gap in r²SCAN is typically 20 to 30% too narrow, by our tests."], "caution": "Some of these results are doubtful; see the notes after them.", "values": {"host_band_gap_eV": 5.77, "stable_charges": null, "transition_levels": [{"charges": "+1/0", "above_valence_band_eV": 4.73, "below_conduction_band_eV": 1.04}, {"charges": "0/-1", "above_valence_band_eV": null, "below_conduction_band_eV": null}, {"charges": "-1/-3", "above_valence_band_eV": null, "below_conduction_band_eV": null}], "formation_energy_with_fermi_level_at_valence_band_top_eV": {"+1": -2.53, "0": 2.2, "-1": null, "-2": 12.25, "-3": 17.1}, "formation_energy_with_fermi_level_in_mid_gap_eV": 0.35, "growth_for_these_energies": {"favours_the_defect": "most", "chemical_potentials_from_elements_at_0_K_eV": {"Zr": -1.79, "Y": -2.41}, "in_equilibrium_with": ["solid Si₃N₄ from the Materials Project", "solid Y₂SiO₅ from the Materials Project", "solid ZrN from our own calculations"]}, "unpaired_electrons": {"+1": 0, "0": 1, "-1": 0, "-3": 0}, "capture_of_a_carrier": {"charge_before": 0, "captures": "hole", "zero_phonon_line_eV": 4.73, "relaxation_energy_eV": 1.27, "mean_phonon_energy_meV": 69, "huang_rhys_factor": null, "classical_barrier_to_nonradiative_capture_eV": 2.35, "emission_peak_if_radiative_eV": 3.46, "emission_width_at_300_K_eV": 0.75}}, "structure": {"cell": {"a": 7.03, "b": 12.197, "c": 18.19, "beta": 90.86}, "sites": [["Y", "4a", 0, 0, 0], ["Y", "4e", 0, 0.0084, 0.25], ["Y", "4e", 0, 0.3186, 0.25], ["Y", "4e", 0, 0.6551, 0.25], ["Y", "8f", 0.0196, 0.3344, 0.5006], ["Si", "8f", 0.0798, 0.1722, 0.6288], ["Si", "8f", 0.205, 0.2106, 0.1211], ["Si", "8f", 0.2161, 0.4562, 0.125], ["O", "8f", 0.1383, 0.1535, 0.1982], ["O", "8f", 0.1435, 0.1555, 0.042], ["O", "8f", 0.1641, 0.4841, 0.7028], ["O", "8f", 0.1663, 0.483, 0.5465], ["O", "8f", 0.1942, 0.1769, 0.708], ["O", "8f", 0.1966, 0.175, 0.5516], ["N", "8f", 0.0421, 0.0524, 0.8732], ["N", "8f", 0.0538, 0.2888, 0.8746], ["N", "8f", 0.0966, 0.3355, 0.123]], "relaxed_in": "r²SCAN", "starting_structure": "a measured one from the Crystallography Open Database"}, "ground_state": {"method": "r²SCAN", "program": "our DFT code", "energy_above_hull_meV_per_atom": 0, "magnetic_order": "none"}, "notes_on_the_results": {"notes": ["By its imaginary polar vibration the perfect crystal would distort at 0 K, and these numbers are for the undistorted form.", "Charges from +1 to −3 were calculated, in a supercell of 180 atoms whose images lie 12.2 Å apart. There, at one mean-value k-point, away from Γ, VASP relaxed 22 defect structures with PBEsol, and then, with r²SCAN, the best at each charge that the defect held. A relaxation stops, often at its first step in the second functional, once it is predicted to gain under 4 meV more in the first or 8 meV in the second, and that gain is counted. One that runs out of steps may have up to 50 meV left. The size correction (after Kumagai and Oba) uses a static permittivity taken as 11 to 32 by axis. In our DFT code's perturbation theory with r²SCAN a polar vibration is imaginary, at 31i cm⁻¹, so the crystal has no static permittivity of its own, and that vibration is taken as real and very soft. Of three sites it is on the one that is lowest at a charge of +1, by 0.09 and 0.19 eV in PBEsol. Its other charges were started only there, and on another site its levels may differ. Of the five sites that Y has, only three were calculated.", "Aligned by the mean electrostatic potential, HSE06's valence-band top lies 0.67 eV below r²SCAN's, and its conduction-band bottom 0.31 eV above r²SCAN's, whose gap is 4.80 eV with the supercell's settings. Unless it is said below, a deep level stays put while those edges move, so its depth changes by that edge's shift.", "At a charge of +1, it has 4 O at 2.05 to 2.31 Å and 2 N at 2.21 Å, where Y had 4 O at 2.24 to 2.50 Å and 2 N at 2.37 Å. At a charge of 0, with one unpaired electron and 91% of the atoms' spin on one Zr, it has 4 O at 2.18 to 2.56 Å and 2 N at 2.24 to 2.33 Å, where Y had 5 O at 2.24 to 2.75 Å and 2 N at 2.37 Å (of which 1 O is now 2.99 Å away). At a charge of −3, it has 3 O at 1.95 to 2.37 Å and 1 N at 2.30 Å, where Y had 4 O at 2.24 to 2.50 Å and 2 N at 2.37 Å (of which 1 O is now 3.14 Å away and 1 N is now 2.98 Å away), and lies 0.8 Å off the site, and one O atom has moved 2.0 Å off its site.", "At a charge of 0 the defect can capture a hole from the valence-band top, which frees 4.73 eV. The atoms then move, by 7.2 amu^½ Å in mass-weighted distance, and give 1.27 eV to phonons, so the emission peaks at 3.46 eV. Of that relaxation, 0.36 eV is the correction for the cell's size, mostly for the ions' polarisation beyond it. The motion and its forces are only those within the cell. By the forces that set off that motion, the phonons' mean energy is 69 meV, and so the Huang–Rhys factor is 18. That makes the band 0.70 eV wide at half its height in the cold, and 0.75 eV at 300 K. The two states' parabolas cross 2.4 eV up, which is the classical barrier to capture without light. Any error in HSE06's gap passes into these energies. Stiff modes rule the phonons' mean energy, and far softer ones the atoms' motion, so that Huang–Rhys factor can't be trusted. The hole is taken from its band's edge, though by this method it first traps itself in this crystal, by 0.83 eV, which would lower the zero-phonon line by as much. In our tests in GaN, this method's emission peaks were 0.15 to 0.9 eV too low.", "The closed shell at a charge of −1 came out unstable beside a stable open one, from whose structure it wasn't started. So a lower form or spin of it may have been missed, and its energy and levels aren't settled.", "These numbers aren't settled, and are only for information. The charges that came out stable are +1, 0 and −3. With the Fermi level at the valence-band top, the formation energy came out at 7.71 eV at a charge of −1. Counted from the valence-band top, the runs put the level (0/−3) at 4.96 eV.", "N₂ and O₂ are taken as no richer than at 1000 K and 1 bar, and all else is at 0 K. With the Fermi level less than 2.53 eV above the valence-band top, or less than 0.07 eV below the conduction-band bottom, its energy is below zero, so it would form until it had pushed the Fermi level back.", "Its structure at a charge of −1 isn't described here, and may differ by bonds that are broken or made. Only the nearest neighbours are listed, so longer bonds may be left out. HSE06 often makes so wide a gap too narrow, by a few tenths of an eV or, in the widest, by over 2 eV, so levels may lie further from one edge or both than is given, and one just inside the true gap may be missed. The edges' error also passes into the formation energies of charged states, and of those with a shallow or localised carrier."], "on_the_method": {"known_error": "Twenty donors' levels were 0.15 eV from measured ones on average, but the seven deeper than 0.1 eV were 0.4 off and the worst 1.4; formation energies were 0.5 eV off for Schottky and Frenkel pairs, nearly all in halides, and a like calculation of neutral oxygen vacancies was 0.8 eV off."}}, "run_times": {"this_property": ["Our DFT code, r²SCAN single point (60 atoms, 12 k-points): 6 s on 16 vCPUs (AMD EPYC).", "Our DFT code, HSE06 single point with band energies (60 atoms, 9 k-points, bands at 4 k-points): 9.0 min on 16 vCPUs (AMD EPYC).", "Our DFT code, r²SCAN single point with band energies (60 atoms, 30 k-points, bands at 4 k-points): 13 s on 16 vCPUs (AMD EPYC).", "Our DFT code, r²SCAN DFPT Γ-point phonons, permittivity and Born charges with their ground state (60 atoms, 12 k-points, further k-points of its own for the field's response): 3.6 min on 16 vCPUs (AMD EPYC).", "pydefect, finite-size charge corrections, 27 runs: 2 to 4 s each on 4 vCPUs, summing to 76 s.", "Its runs, timed or not, include those on the perfect crystal, and any on an element, but not those behind its hull of competing phases."]}}